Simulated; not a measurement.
{"formula": "MnP4O11", "space_group": "P2_1/c", "property": "relaxed structure and formation energy", "method": {"name": "r²SCAN+U (U = 1.7 eV on Mn)", "program": "dft", "known_error": "On oxides and halides with a U in our tests, it missed measured formation enthalpies by 0.03 eV per atom and volumes by 1% on average. Its competing phases and elements may have used any of our builds. Put on one zero, their energies agreed within 0.13 meV per atom in nine of ten, but about one magnetic run in fifty ended in another state."}, "notes": ["A learned potential took the relaxation's first steps, and DFT finished it. No distortion of lower symmetry was looked for, except any that an order of spins or orbitals brings, so the crystal may be unstable against one.", "The hull is built from a list of measured and predicted phases of these elements, in the same method. Most of those were relaxed by a learned potential and then loosely by DFT, which in a few left the potential's cell as it was.", "The energies of the metals with a U, and of O₂, F₂ and Cl₂, each have a shift that is fitted to measured formation enthalpies.", "A label such as P1 counts that element's sites, in the structure's order.", "A crystal with this formula and space group has been made, but this one began from another, predicted structure, and needn't have the same arrangement of atoms.", "The formation energy is relative to Mn's fitted energy, black P (measured enthalpies usually start from red P or else from white P, which lies higher) and O₂'s fitted energy.", "The relaxed crystal is itself among the listed phases, one from the Materials Project.", "In our tests on oxides of divalent Mn or Ni, the gap in r²SCAN with a U was mostly too narrow, by up to 1.8 eV.", "r²SCAN+U can choose the wrong magnetic order, or give one to a crystal that really has none."], "caution": "Some of these results are doubtful; see the notes after them.", "values": {"formation_energy_eV_per_atom": -2.35, "energy_above_hull_meV_per_atom": 0, "band_gap_eV": 4.29, "gap_is_direct": true, "least_direct_gap_eV": 4.29, "density_g_per_cm3": 2.63, "volume_Å3_per_atom": 14.02, "magnetic_order": "antiferromagnetic", "kind_of_order_is_decided_in_this_method": false, "net_moment_μB_per_formula_unit": 0.0, "dimensions_of_bonding": 3, "is_polar": false, "nearest_neighbours_Å": {"P–O": 1.46, "Mn–O": 2.1}, "neighbours": {"Mn": "6 O at 2.10 to 2.28 Å [MnO₆ octahedron, angles 85 to 101°]", "P1, P2, P3 and P4": "4 O at 1.46 to 1.64 Å", "O1, O2, O4, O5, O9 and O11": "1 P at 1.46 to 1.47 Å and 1 Mn at 2.10 to 2.28 Å (P–O–Mn 134 to 161°)", "O3, O6, O7, O8 and O10": "2 P at 1.55 to 1.64 Å (127 to 147° apart)"}, "lowest_mixture_of_other_formulas": [{"formula": "MnP2O6", "space_group": "C2/c", "share_of_atoms": 0.562, "formation_energy_eV_per_atom": -2.427}, {"formula": "P2O5", "space_group": "Pnma", "share_of_atoms": 0.438, "formation_energy_eV_per_atom": -2.224, "structure_is_from": "the Materials Project"}], "energy_above_that_mixture_meV_per_atom": -12}, "measured": ["Measured: volume 13.73 Å³/atom (diffraction)."], "structure": {"cell": {"a": 9.654, "b": 8.295, "c": 13.457, "beta": 123.64}, "sites": [["Mn", "4e", 0.2455, 0.0178, 0.2837], ["P", "4e", 0.1478, 0.1009, 0.8301], ["P", "4e", 0.3227, 0.6124, 0.2582], ["P", "4e", 0.3343, 0.5045, 0.575], ["P", "4e", 0.3291, 0.63, 0.0466], ["O", "4e", 0.0021, 0.0648, 0.8346], ["O", "4e", 0.1622, 0.2455, 0.7739], ["O", "4e", 0.1815, 0.557, 0.2731], ["O", "4e", 0.2245, 0.5524, 0.9291], ["O", "4e", 0.2497, 0.0678, 0.1262], ["O", "4e", 0.2548, 0.573, 0.1248], ["O", "4e", 0.2801, 0.6798, 0.5281], ["O", "4e", 0.3144, 0.0903, 0.9667], ["O", "4e", 0.3727, 0.7192, 0.7928], ["O", "4e", 0.4685, 0.0142, 0.8351], ["O", "4e", 0.4886, 0.1167, 0.3794]], "relaxed_in": "r²SCAN+U (U = 1.7 eV on Mn)", "before_relaxation": {"source": "a calculated one from the Alexandria database", "space_group": "P2_1/c", "cell": {"a": 9.841, "b": 8.45, "c": 13.631, "beta": 123.45}, "sites": [["Mn", "4e", 0.2447, 0.0163, 0.285], ["P", "4e", 0.1484, 0.1015, 0.8306], ["P", "4e", 0.3251, 0.6115, 0.26], ["P", "4e", 0.3338, 0.5077, 0.5754], ["P", "4e", 0.3356, 0.6292, 0.0501], ["O", "4e", 0.0018, 0.0613, 0.8307], ["O", "4e", 0.165, 0.2483, 0.7796], ["O", "4e", 0.1846, 0.5507, 0.272], ["O", "4e", 0.2322, 0.5521, 0.9336], ["O", "4e", 0.2485, 0.0591, 0.1267], ["O", "4e", 0.2605, 0.574, 0.1274], ["O", "4e", 0.2867, 0.6822, 0.53], ["O", "4e", 0.3103, 0.0879, 0.9672], ["O", "4e", 0.3693, 0.7213, 0.7952], ["O", "4e", 0.4711, 0.0116, 0.8368], ["O", "4e", 0.4847, 0.1157, 0.3761]]}}, "notes_on_the_results": {"notes": ["The lowest orders that were compared lie within 1 meV per magnetic atom of each other, so in this method the crystal would order only below about 10 K, if at all, unless other pairs of spins couple more strongly.", "Through its 6 O, Mn shares corners with 6 P. Through their 4 O, P1 and P4 each share corners with 2 Mn and 2 P (P–O–P 127 to 147°). Through their 4 O, P2 and P3 each share corners with 1 Mn and 3 P (P–O–P 127 to 147°).", "Another structure of this formula, a measured one (COD 8104075) in space group P2_1/c too, lies 3 meV per atom below the crystal, which counts as a tie, and has nearly the same volume.", "The magnetic order is undecided, since the lowest states are too close to rank with confidence.", "The gap depends on the order: in r²SCAN+U and on the same k-points, another state, with a net moment of 2.5 μB per formula unit, has a gap that is 0.05 eV narrower.", "Occupations of the d shells' natural orbitals, out of 1 for each spin, with U = 1.7 eV on Mn: Mn, majority 1.00 × 3, 0.99 × 2 and minority 0.08, 0.07, 0.02 × 3.", "The band gap is direct, at Γ."]}, "run_times": {"relaxation_and_ground_state": ["The learned potential PET-OMat, first guess at the structure, which DFT may not use (64 atoms): 13 s on 4 vCPUs (Intel Xeon).", "r²SCAN+U single point, 19 runs (spin-polarised): from 10 s (128 atoms, 4 k-points, light settings) to 2.6 min (64 atoms, 48 k-points) on 16 vCPUs, summing to 13 min.", "r²SCAN+U relaxation (64 atoms, 12 k-points, spin-polarised, 8 steps): 66 s on 16 vCPUs (Intel Xeon).", "r²SCAN+U single point with band energies, 2 runs (64 atoms, 48 k-points, spin-polarised): 2.9 min (bands at 16 k-points) and 3.2 min (bands at 49 k-points) on 16 vCPUs (Intel Xeon).", "Together these used 5.3 vCPU-hours."]}}